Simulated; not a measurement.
{"formula": "RbSc(SeO3)2", "space_group": "P6_3mc", "property": "relaxed structure and ground state", "method": {"name": "RPBE", "program": "dft", "in_general": "The crystal is relaxed with density functional theory in a plane-wave PAW code, using RPBE, a GGA functional, with spin. DFT starts from a learned potential's guess (PET-MAD or PET-OMat) where that lies near the starting structure, and from the starting structure too where the guess goes far. A few collinear magnetic orders are tried wherever a moment survives, and the relaxation keeps the starting symmetry unless such an order lowers it. All this is at 0 K, for perfectly ordered crystals, without zero-point energy, spin–orbit coupling, a Hubbard U or long-range dispersion forces."}, "structure": {"cell": {"a": 5.728, "c": 13.653}, "sites": [["Rb", "2b", "1/3", "2/3", 0], ["Sc", "2b", "1/3", "2/3", 0.3045], ["Se", "2a", 0, 0, 0.3387], ["Se", "2b", "1/3", "2/3", 0.6623], ["O", "6c", 0.1565, 0.8435, 0.3963], ["O", "6c", 0.4919, 0.5081, 0.7132]], "relaxed_in": "RPBE", "starting_structure": "a measured one from the Crystallography Open Database", "before_relaxation": {"space_group": "P6_3mc", "cell": {"a": 5.593, "c": 12.233}, "sites": [["Rb", "2b", "1/3", "2/3", 0], ["Sc", "2b", "1/3", "2/3", 0.31], ["Se", "2a", 0, 0, 0.346], ["Se", "2b", "1/3", "2/3", 0.6551], ["O", "6c", 0.1559, 0.8441, 0.4097], ["O", "6c", 0.4894, 0.5106, 0.7129]]}}, "values": {"volume_Å3_per_atom": 19.39, "density_g_per_cm3": 3.29, "formation_energy_eV_per_atom": -1.614, "band_gap_eV": 4.11, "least_direct_gap_eV": 4.11, "magnetic_order": "none"}, "measured": ["Measured at 298 K: a = 5.593 Å and c = 12.233 Å (Song and Ok, Inorganic Chemistry, 2015; COD 4342920). The relaxed volume is 17.1% larger. In the measured cell, the relaxed fractional coordinates put every atom within 0.15 Å of its measured place. One Sc atom's 6 nearest O in the measured crystal lie at a mean of 2.10 Å, and in the relaxed one the same atoms lie at a mean of 2.15 Å. Either the calculation or the measurement may be at fault, since published coordinates are often much less sure than the cell."], "notes_on_the_results": {"notes": ["Relaxed RbSc(SeO₃)₂: space group P6_3mc, 20 atoms in the primitive cell, 19.39 Å³ per atom, 3.29 g/cm³", "Neighbours: Rb has 9 O (6 at 3.20 and 3 at 3.39 Å). Sc has 6 O (3 at 2.14 and 3 at 2.16 Å) [ScO₆ octahedron]. Se1 has 3 O at 1.74 Å [SeO₃ trigonal pyramid]. Se2 has 3 O at 1.72 Å [SeO₃ trigonal pyramid]. O1 has 1 Se at 1.74 Å, 1 Sc at 2.16 Å (Se–O–Sc 118°) and 2 Rb at 3.20 Å. O2 has 1 Se at 1.72 Å, 1 Sc at 2.14 Å (Se–O–Sc 168°) and 1 Rb at 3.39 Å.", "Formation energy: −1.614 eV per atom, from bcc Rb (space group Im-3m), hcp Sc (space group P6_3/mmc, ferromagnetic in RPBE, unlike the real metal), trigonal Se (space group P3_121) and O₂ molecules.", "Magnetism: no moments survive from a start with parallel spins.", "Band gap (RPBE): 4.11 eV, direct, at Γ."]}, "run_times": {"this_calculation": ["RPBE single point, 2 runs (20 atoms): 13 s (147 k-points) and 21 s (32 k-points, spin-polarised) on 4 vCPUs (Intel Xeon).", "RPBE relaxation, 2 runs (20 atoms, 32 k-points): 16 s (2 steps) and 33 s (7 steps) on 4 vCPUs (Intel Xeon).", "RPBE single point with band energies, 2 runs (20 atoms, 32 k-points): 9 s (bands at 3 k-points) and 75 s (bands at 40 k-points) on 4 vCPUs (Intel Xeon).", "Together these used 11 vCPU-minutes."]}}